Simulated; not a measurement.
{"series": "added O (3/4 for each (1×1) cell), on bare close-packed faces of the class: metal", "what_changes": "the material, and with it the slab's cell and thickness", "about": "These values are gathered from the members' own records, and the series may have further members that aren't given here. A pair of members is compared in the methods that have both. The methods disagree on it if two put it in opposite orders, each by more than any stated margin, and it's otherwise too close to tell if one is within that margin. Signs are counted likewise. A percentage is null where the mean size is within the margin. Agreement between methods doesn't show that they're right.", "quantities": [{"quantity": "the mean energy of 1/2 O₂(g) → O(surface), in eV", "methods_and_checks": [{"for": ["bare Ag(111), at 10.4 per nm²", "bare Al(111), at 10.9 per nm²", "bare Au(111), at 10.3 per nm²", "bare Cu(111), at 13.7 per nm²", "bare Ir(111), at 11.8 per nm²", "bare Pd(111), at 11.4 per nm²", "bare Pt(111), at 11.2 per nm²", "bare Rh(111), at 12.1 per nm²", "bare Ru(0001), at 11.9 per nm²"], "about": "r²SCAN+rVV10, on the lowest structures that a search on learned potentials and DFT's relaxations found. A mean or a change counts from the starting surface. RPBE and rev-vdW-DF2 are single points on the r²SCAN+rVV10 structures and lattice, and of those only rev-vdW-DF2 has dispersion. The cell keeps the untreated lattice, so a modified layer can be strained. Energies have no zero-point, thermal or spin–orbit terms, and none is a barrier. Against measurements, r²SCAN+rVV10 overbound atoms on metals by a mean 12% of their bonds (28% for halogens), where RPBE erred by 5%, and its shifts of levels were off by 38%. Both missed our marks."}, {"for": ["bare Co(0001), at 14.3 per nm²", "bare Ni(111), at 14.4 per nm²"], "about": "r²SCAN+rVV10, on the lowest structures that a search on learned potentials and DFT's relaxations found. A mean or a change counts from the starting surface. The cell keeps the untreated lattice, so a modified layer can be strained. Energies have no zero-point, thermal or spin–orbit terms, and none is a barrier. Against measurements, r²SCAN+rVV10 overbound atoms on metals by a mean 12% of their bonds (28% for halogens), where RPBE erred by 5%, and its shifts of levels were off by 38%. Both missed our marks."}], "members": [{"member": "bare Ag(111), at 10.4 per nm²", "note": "Back bonds broken in the cell: 30. Added atoms that lie beneath a neighbour: 6. Atoms other than H, N, O, S and halogens that lie over 1.2 Å from the starting places that they best match: 6 Ag (up to 2.8 Å; 3 lifted by over 1.5 Å, and at most 2.4). New bonds among the surface's own atoms: 4 Ag–Ag.", "r²SCAN+rVV10": -0.55, "RPBE": -0.05, "rev-vdW-DF2": -0.44}, {"member": "bare Al(111), at 10.9 per nm²", "note": "The added atoms lie on the surface, and break none of its back bonds.", "r²SCAN+rVV10": -4.99, "RPBE": -4.18, "rev-vdW-DF2": -4.76}, {"member": "bare Au(111), at 10.3 per nm²", "note": "Back bonds broken in the cell: 34. Added atoms that lie beneath a neighbour: 2. Atoms other than H, N, O, S and halogens that lie over 1.2 Å from the starting places that they best match: 10 Au (up to 2.5 Å; 4 lifted by over 1.5 Å, and at most 2.2). With so many moved, another matching of the atoms could give far fewer broken and new bonds. New bonds among the surface's own atoms: 4 Au–Au.", "r²SCAN+rVV10": -0.18, "RPBE": 0.19, "rev-vdW-DF2": -0.17}, {"member": "bare Co(0001), at 14.3 per nm²", "note": "Back bonds broken in the cell: 26. Added atoms that lie beneath a neighbour: 4. Atoms other than H, N, O, S and halogens that lie over 1.2 Å from the starting places that they best match: 6 Co (up to 3.7 Å; 4 lifted by over 1.5 Å, and at most 2.1). New bonds among the surface's own atoms: 3 Co–Co. Its own record lists a doubt.", "r²SCAN+rVV10": -2.37, "RPBE": -1.53, "rev-vdW-DF2": -1.88}, {"member": "bare Cu(111), at 13.7 per nm²", "note": "Back bonds broken in the cell: 36. Added atoms that lie beneath a neighbour: 7. Atoms other than H, N, O, S and halogens that lie over 1.2 Å from the starting places that they best match: 5 Cu (up to 2.7 Å; 4 lifted by over 1.5 Å, and at most 2.4). New bonds among the surface's own atoms: 3 Cu–Cu. Its own record lists a doubt.", "r²SCAN+rVV10": -1.61, "RPBE": -0.98, "rev-vdW-DF2": -1.46}, {"member": "bare Ir(111), at 11.8 per nm²", "note": "Back bonds broken in the cell: 5. Added atoms that lie beneath a neighbour: 0. Atoms other than H, N, O, S and halogens that lie over 1.2 Å from the starting places that they best match: 1 Ir (up to 1.7 Å; 1 lifted by over 1.5 Å, and at most 1.5).", "r²SCAN+rVV10": -1.52, "RPBE": -0.95, "rev-vdW-DF2": -1.44}, {"member": "bare Ni(111), at 14.4 per nm²", "note": "Back bonds broken in the cell: 21. Added atoms that lie beneath a neighbour: 1. Atoms other than H, N, O, S and halogens that lie over 1.2 Å from the starting places that they best match: 4 Ni (up to 2.1 Å; 4 lifted by over 1.5 Å, and at most 1.8). Its own record lists a doubt.", "r²SCAN+rVV10": -2.04, "RPBE": -1.33, "rev-vdW-DF2": -1.78}, {"member": "bare Pd(111), at 11.4 per nm²", "note": "Back bonds broken in the cell: 8. Added atoms that lie beneath a neighbour: 3. Its own record lists a doubt.", "r²SCAN+rVV10": -0.98, "RPBE": -0.36, "rev-vdW-DF2": -0.91}, {"member": "bare Pt(111), at 11.2 per nm²", "note": "Back bonds broken in the cell: 11. Added atoms that lie beneath a neighbour: 0. Atoms other than H, N, O, S and halogens that lie over 1.2 Å from the starting places that they best match: 3 Pt (up to 1.7 Å; 2 lifted by over 1.5 Å, and at most 1.7). Its own record lists a doubt.", "r²SCAN+rVV10": -1.0, "RPBE": -0.48, "rev-vdW-DF2": -0.93}, {"member": "bare Rh(111), at 12.1 per nm²", "note": "Back bonds broken in the cell: 3. Added atoms that lie beneath a neighbour: 1. Its own record lists a doubt.", "r²SCAN+rVV10": -1.76, "RPBE": -1.12, "rev-vdW-DF2": -1.64}, {"member": "bare Ru(0001), at 11.9 per nm²", "note": "The added atoms lie on the surface, and break none of its back bonds.", "r²SCAN+rVV10": -2.69, "RPBE": -2.04, "rev-vdW-DF2": -2.57}], "agreement": {"margin": 0.03, "all methods": {"on_each_member's_sign": {"agree": 10, "disagree": 1}, "on_each_pair's_order": {"agree": 53, "disagree": 0, "too_close_to_tell": 2}}, "RPBE against r²SCAN+rVV10": {"on_each_member's_sign": {"agree": 10, "disagree": 1}, "on_each_pair's_order": {"agree": 53, "disagree": 0, "too_close_to_tell": 2}, "mean_difference": 0.624, "mean_absolute_difference_as_percent_of_the_mean_size": 34.8, "mean_absolute_difference_in_changes_between_members_as_percent_of_their_mean_size": 11.1}, "rev-vdW-DF2 against r²SCAN+rVV10": {"on_each_member's_sign": {"agree": 11, "disagree": 0}, "on_each_pair's_order": {"agree": 53, "disagree": 0, "too_close_to_tell": 2}, "mean_difference": 0.155, "mean_absolute_difference_as_percent_of_the_mean_size": 8.7, "mean_absolute_difference_in_changes_between_members_as_percent_of_their_mean_size": 9.7}}}, {"quantity": "the change of the work function, in eV", "methods_and_checks": [{"for": ["bare Ag(111), at 10.4 per nm²", "bare Au(111), at 10.3 per nm²", "bare Cu(111), at 13.7 per nm²", "bare Ir(111), at 11.8 per nm²", "bare Pd(111), at 11.4 per nm²", "bare Pt(111), at 11.2 per nm²", "bare Rh(111), at 12.1 per nm²"], "about": "r²SCAN+rVV10, on the lowest structures that a search on learned potentials and DFT's relaxations found. A mean or a change counts from the starting surface. RPBE and rev-vdW-DF2 are single points on the r²SCAN+rVV10 structures and lattice, and of those only rev-vdW-DF2 has dispersion. The cell keeps the untreated lattice, so a modified layer can be strained. Energies have no zero-point, thermal or spin–orbit terms, and none is a barrier. Against measurements, r²SCAN+rVV10 overbound atoms on metals by a mean 12% of their bonds (28% for halogens), where RPBE erred by 5%, and its shifts of levels were off by 38%. Both missed our marks. A rebuilt layer's shift of levels depends on the structure that its search ended in, which all the methods share. In 76 such layers a second search moved it by a mean 22% (0.24 eV) in r²SCAN+rVV10, and by up to 2 eV, with a change of sign. It moved 78 plain overlayers' shifts by a mean 4%, and seven of those by 0.05 to 0.5 eV."}, {"for": ["bare Al(111), at 10.9 per nm²", "bare Ru(0001), at 11.9 per nm²"], "about": "r²SCAN+rVV10, on the lowest structures that a search on learned potentials and DFT's relaxations found. A mean or a change counts from the starting surface. RPBE and rev-vdW-DF2 are single points on the r²SCAN+rVV10 structures and lattice, and of those only rev-vdW-DF2 has dispersion. The cell keeps the untreated lattice, so a modified layer can be strained. Energies have no zero-point, thermal or spin–orbit terms, and none is a barrier. Against measurements, r²SCAN+rVV10 overbound atoms on metals by a mean 12% of their bonds (28% for halogens), where RPBE erred by 5%, and its shifts of levels were off by 38%. Both missed our marks."}, {"for": ["bare Co(0001), at 14.3 per nm²", "bare Ni(111), at 14.4 per nm²"], "about": "r²SCAN+rVV10, on the lowest structures that a search on learned potentials and DFT's relaxations found. A mean or a change counts from the starting surface. The cell keeps the untreated lattice, so a modified layer can be strained. Energies have no zero-point, thermal or spin–orbit terms, and none is a barrier. Against measurements, r²SCAN+rVV10 overbound atoms on metals by a mean 12% of their bonds (28% for halogens), where RPBE erred by 5%, and its shifts of levels were off by 38%. Both missed our marks. A rebuilt layer's shift of levels depends on the structure that its search ended in, which all the methods share. In 76 such layers a second search moved it by a mean 22% (0.24 eV) in r²SCAN+rVV10, and by up to 2 eV, with a change of sign. It moved 78 plain overlayers' shifts by a mean 4%, and seven of those by 0.05 to 0.5 eV."}], "members": [{"member": "bare Ag(111), at 10.4 per nm²", "r²SCAN+rVV10": 0.61, "RPBE": 0.54, "rev-vdW-DF2": 0.53}, {"member": "bare Al(111), at 10.9 per nm²", "r²SCAN+rVV10": 0.35, "RPBE": 0.3, "rev-vdW-DF2": 0.41}, {"member": "bare Au(111), at 10.3 per nm²", "r²SCAN+rVV10": 0.66, "RPBE": 0.57, "rev-vdW-DF2": 0.54}, {"member": "bare Co(0001), at 14.3 per nm²", "note": "Its own record lists a doubt.", "r²SCAN+rVV10": -0.04, "RPBE": -0.06, "rev-vdW-DF2": 0.01}, {"member": "bare Cu(111), at 13.7 per nm²", "note": "Its own record lists a doubt.", "r²SCAN+rVV10": 0.28, "RPBE": 0.27, "rev-vdW-DF2": 0.35}, {"member": "bare Ir(111), at 11.8 per nm²", "r²SCAN+rVV10": 0.84, "RPBE": 0.72, "rev-vdW-DF2": 0.73}, {"member": "bare Ni(111), at 14.4 per nm²", "note": "Its own record lists a doubt.", "r²SCAN+rVV10": 0.63, "RPBE": 0.36, "rev-vdW-DF2": 0.4}, {"member": "bare Pd(111), at 11.4 per nm²", "note": "Its own record lists a doubt.", "r²SCAN+rVV10": 1.1, "RPBE": 0.93, "rev-vdW-DF2": 0.89}, {"member": "bare Pt(111), at 11.2 per nm²", "note": "Its own record lists a doubt.", "r²SCAN+rVV10": 0.68, "RPBE": 0.56, "rev-vdW-DF2": 0.54}, {"member": "bare Rh(111), at 12.1 per nm²", "note": "Its own record lists a doubt.", "r²SCAN+rVV10": 1.3, "RPBE": 1.12, "rev-vdW-DF2": 1.08}, {"member": "bare Ru(0001), at 11.9 per nm²", "r²SCAN+rVV10": 1.29, "RPBE": 1.15, "rev-vdW-DF2": 1.14}], "agreement": {"margin": 0.03, "RPBE against r²SCAN+rVV10": {"on_each_member's_sign": {"agree": 11, "disagree": 0}, "on_each_pair's_order": {"agree": 48, "disagree": 0, "too_close_to_tell": 7}, "mean_difference": -0.113, "mean_absolute_difference_as_percent_of_the_mean_size": 15.9, "mean_absolute_difference_in_changes_between_members_as_percent_of_their_mean_size": 18.3}, "rev-vdW-DF2 against r²SCAN+rVV10": {"on_each_member's_sign": {"agree": 10, "disagree": 0, "too_close_to_tell": 1}, "on_each_pair's_order": {"agree": 48, "disagree": 0, "too_close_to_tell": 7}, "mean_difference": -0.0982, "mean_absolute_difference_as_percent_of_the_mean_size": 18.5, "mean_absolute_difference_in_changes_between_members_as_percent_of_their_mean_size": 26.4}}}]}